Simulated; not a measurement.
{"formula": "AgHg2BS4", "space_group": "Pmn2_1", "property": "point defect", "of": {"defect": "S vacancy", "site": ["S", "4b", 0.2088, 0.6784, 0.5848]}, "method": {"name": "r²SCAN supercell at one k-point, searched from several starting structures in PBEsol, corrected for its size, and set against HSE06's band edges", "program": "VASP 6.6.1, with our DFT code for the band edges and the permittivity, and pydefect 0.10.1 for the correction", "known_error": "Seven anion vacancies' levels were 0.6 eV from measured ones on average; formation energies were 0.5 eV off for Schottky and Frenkel pairs, nearly all in halides, and a like calculation of neutral oxygen vacancies was 0.8 eV off."}, "notes": ["The remaining notes are on the crystal's structure and ground state.", "r²SCAN puts Cu's and Ag's filled d levels too high, so such a compound's gap is typically 0.6 to 1.1 eV too narrow, and can close."], "caution": "Some of these results are doubtful; see the notes after them.", "structure": {"cell": {"a": 7.796, "b": 6.621, "c": 6.456}, "sites": [["Ag", "2a", 0, 0.148, 0], ["Hg", "4b", 0.2432, 0.2992, 0.4694], ["B", "2a", 0, 0.8108, 0.4944], ["S", "2a", 0, 0.0816, 0.6084], ["S", "2a", 0, 0.8099, 0.1947], ["S", "4b", 0.2088, 0.6784, 0.5848]], "relaxed_in": "r²SCAN", "starting_structure": "a calculated one from the Alexandria database"}, "values": {"host_band_gap_eV": 1.64, "stable_charges": [2, 0], "further_charges_may_be_stable": true, "transition_levels": [{"charges": "+2/0", "above_valence_band_eV": 0.71, "below_conduction_band_eV": 0.93}], "formation_energy_with_fermi_level_at_valence_band_top_eV": {"+2": -1.08, "0": 0.34, "-1": 2.38, "-2": 3.95}, "formation_energy_with_fermi_level_in_mid_gap_eV": 0.34, "growth_for_these_energies": {"favours_the_defect": "most", "chemical_potentials_from_elements_at_0_K_eV": {"S": -0.47}, "in_equilibrium_with": ["the phases into which the crystal would decompose, in its place", "elemental Ag", "solid AgBS₂ (structure by analogy)", "solid B₂S₃ from our own calculations"]}, "opposite_growth": {"chemical_potentials_from_elements_at_0_K_eV": {"S": -0.18}, "in_equilibrium_with": ["the phases into which the crystal would decompose, in its place", "solid AgBS₂ (structure by analogy)", "solid BS₂", "solid Ag₃BS₃ (structure by analogy)"], "adds_to_formation_energy_eV": 0.29}}, "ground_state": {"method": "r²SCAN", "program": "our DFT code", "energy_above_hull_meV_per_atom": 29, "magnetic_order": "none"}, "notes_on_the_results": {"notes": ["Charges from +2 to −2 were calculated, in a supercell of 64 atoms whose images lie 12.1 Å apart. There, at one mean-value k-point, away from Γ, VASP relaxed 15 defect structures with PBEsol, and then, with r²SCAN, the best at each charge that the defect held. A relaxation stops, often at its first step in the second functional, once it is predicted to gain under 4 meV more in the first or 8 meV in the second, and that gain is counted. One that runs out of steps may have up to 50 meV left. The size correction (after Kumagai and Oba) uses a static permittivity of 14 to 23 by axis. Of three sites it is on the one that is lowest at a charge of +2, by 0.17 and 0.46 eV in PBEsol. Its other charges were started only there, and on another site its levels may differ.", "Aligned by the mean electrostatic potential, HSE06's valence-band top lies 0.43 eV below r²SCAN's, and its conduction-band bottom 0.23 eV above r²SCAN's, whose gap is 0.98 eV with the supercell's settings. These values leave out spin–orbit coupling, which narrows the ground state's gap by 0.02 eV. Unless it is said below, a deep level stays put while those edges move, so its depth changes by that edge's shift.", "The level (+2/0) is where those two charges cross, but the charge +1 may be stable between them, since not every starting structure settled in the search for a distortion that traps its electron. The charge of 0 may not be stable at all, since the state at a charge of +1 may lie lower. No negative state was found to be stable in the gap (though the crossing (0/−2) lies only 0.17 eV inside the conduction band).", "At a charge of +2, its nearest B (at first 1.94 Å away) moves about 0.65 Å outwards. At a charge of 0, one S atom nearby moves 3.2 Å, into the empty site (so that the vacancy is then on that atom's site), and then has 1 B at 1.83 Å, 1 Ag at 2.60 Å and 1 Hg at 2.68 Å.", "At a charge of −2 it or the atoms near it can rearrange, but the best such structure that was found misses being stable by 0.33 eV where it comes nearest: one S atom nearby moves 2.1 Å, to lie between two empty sites, and then has 1 B at 1.77 Å.", "These energies put the crystal 29 meV per atom above its competing phases of other formulas, which is within the functional's error, so it is taken as level with them, which narrows the chemical potentials' range or fixes them.", "Not every starting structure settled in the search for a distortion that traps an electron at a charge of +2, so a lower state at a charge of +1 may have been missed.", "These further numbers aren't settled. By r²SCAN's own states, at +2, +1, 0, −1 and −2, (+2/+1) lies 0.58 eV inside the conduction band. A carrier in a wide orbital is counted from its band edge there, and moves with it from r²SCAN to HSE06. The energy of so spread an electron depends on the cell. At its one k-point, the perfect crystal's lowest empty level lies 0.96 eV above the conduction-band bottom. At a charge of +1 the search for a trapped electron found one that is bound by 0.18 eV, but its level reached the gap's other edge, where this method can't follow it. The distortion that traps the electron costs 1.19 eV, so that its light would peak at 0.27 eV.", "With the Fermi level less than 0.54 eV above the valence-band top its energy is below zero, so it would form until it had pushed the Fermi level back.", "At a charge of 0 the vacancy has moved from the site that is named to a neighbouring one, which may be of another kind. Only the nearest neighbours are listed, so longer bonds may be left out."]}, "run_times": {"this_property": ["Our DFT code, r²SCAN single point (16 atoms, 36 k-points): 16 s on 4 vCPUs (Intel Xeon 6975P-C).", "Our DFT code, HSE06 single point with band energies (16 atoms, 54 k-points, bands at 2 k-points): 3.2 min on 16 vCPUs (AMD EPYC).", "Our DFT code, r²SCAN single point with band energies (16 atoms, 64 k-points, bands at 4 k-points): 21 s on 4 vCPUs (AMD EPYC).", "Our DFT code, r²SCAN DFPT Γ-point phonons, permittivity and Born charges with their ground state (16 atoms, 72 k-points, 294-point k-mesh for the density and further k-points of its own for the field's response): 2.9 min on 16 vCPUs (AMD EPYC).", "Our DFT code, r²SCAN DFPT Γ-point phonons with their ground state (16 atoms, 256 k-points): 3.3 min on 16 vCPUs (AMD EPYC).", "pydefect, finite-size charge corrections, 20 runs: 2 to 4 s each on 4 vCPUs, summing to 49 s.", "Its runs, timed or not, include those on the perfect crystal, and any on an element, but not those behind its hull of competing phases."]}}